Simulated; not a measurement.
{"formula": "Ta4Cr", "space_group": "I4/m", "property": "optical response and colour of a metal", "method": {"name": "r²SCAN", "program": "dft", "known_error": "In our tests on 21 metals, its reflectance near 633 nm missed the measured one by 4 percentage points in the median, but by 19 to 28 in copper, TiN and AuAl₂, and in an earlier test by 38 in VN."}, "notes": ["The spectrum is that of independent particles, without local fields or spin–orbit coupling. The free electrons' damping isn't calculated, but taken as 0.1 eV. The transitions between bands are smeared by 0.1 eV, and their lifetimes, which would smooth peaks and dips, are left out.", "A reflectance is a flat surface's at normal incidence, and the colour is that of its mirror reflection in daylight. They and ε are means over polarisations. The film is free-standing and has that mean ε, and the sunlight is AM1.5G. The sphere is far smaller than the wavelength, and a value for a range is a mean over photon energy. The dip is the lowest clear local minimum from 390 to 750 nm, and its place is only rough.", "The lowest plasmon is taken as the first energy at which ε₁ rises through zero with an ε₂ under 2, or under 5 if that zero is sharp. The strongest peak of energy loss can lie far higher. Over 8 eV ε₁ often grazes zero, so the plasmon can be many eV wide, and another zero could have counted. Its energy hasn't been tested against measurement.", "The remaining notes are on the crystal's structure and ground state.", "r²SCAN puts the magnetic metals Cr, Fe and Co too low in energy beside many of their compounds, so one that has been made can seem unstable, most of all where that element is among its competing phases."], "structure": {"cell": {"a": 7.273, "c": 3.175}, "sites": [["Ta", "8h", 0.2151, 0.4107, 0], ["Cr", "2a", 0, 0, 0]], "relaxed_in": "r²SCAN", "starting_structure": "a calculated one from the Alexandria database"}, "values": {"unscreened_plasma_energy_of_free_electrons_eV": 5.38, "least_unscreened_plasma_energy_over_polarisations_eV": 4.61, "polarisation_of_plasmon_and_onset": "along c", "lowest_plasmon_eV": 21.92, "interband_onset_eV": null, "reflectance_percent": {"450 nm": 53, "550 nm": 51, "633 nm": 53, "650 nm": 54}, "permittivity_at_633_nm": {"ε1": 0.01, "ε2": 19}, "dip_in_reflectance": {"wavelength_nm": 550, "reflectance_percent": 51}, "interband_ε2": {"0.5 eV": 96, "0.75 eV": 57, "1 eV": 45, "1.25 eV": 27, "1.5 eV": 19, "2 eV": 19, "3 eV": 21, "5 eV": 13}, "colour_CIELAB": {"L*": 77, "a*": 2, "b*": -2, "C*": 3}, "sunlight_absorbed_by_an_opaque_piece_percent": 37, "daylight_through_a_10_nm_film_percent": 23, "width_of_hyperbolic_range_eV": 0.0, "absorption_of_a_small_sphere_in_water_um2_per_um3": {"400 to 700 nm": 12, "700 to 1350 nm": 5.0}, "mean_interband_ε2_from_800_to_2500_nm": 44}, "ground_state": {"method": "r²SCAN", "program": "dft", "energy_above_hull_meV_per_atom": 69, "magnetic_order": "none"}, "notes_on_the_results": {"notes": ["The free electrons' plasma energy is 5.38 eV (4.6 across c and 6.7 along c). The plasmon is given for light polarised along c, where the crystal conducts best. That polarisation's ε₁ first rises through zero at 1.90 eV, but with an ε₂ of 19 that is too damped to count as a plasmon. The lowest zero that is sharp, or has little loss, is the plasmon at 21.92 eV.", "For light polarised along c, the ε₂ of the transitions between bands is already over 1 at 0.3 eV, the lowest energy that is looked at, so no onset is given. A clear window, in which it stays under 1 just above the plasmon, is looked for only where the plasmon lies under 5 eV.", "At 633 nm, by axis, ε is −0.24 + 19i across c and 0.51 + 20i along c.", "The absorption of a small sphere of it in water has no strong, clear peak between 0.5 and 5 eV, but rises to 40 μm² per μm³ by 5 eV. The sphere's plasmon needs ε₁ near −3.5 and a small ε₂.", "From 2.98 eV to 3.08 eV, ε₁ is negative for one polarisation and positive for another, and that is the widest of several such stretches. But to count as hyperbolic it has to be larger in size than ε₂ in both, and no such range is 0.05 eV wide. Within that stretch it comes nearest at 3.02 eV, where ε is −0.58 + 22i across c and 0.41 + 19i along c."]}, "run_times": {"this_property": ["r²SCAN single point with independent-particle optics (5 atoms, 648 k-points, 86 bands, k·p interpolation between the k-points): 67 s on 4 vCPUs (AMD EPYC)."]}}